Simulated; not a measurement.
{"formula": "Bi12SnO20", "space_group": "I23", "property": "point defect", "of": {"defect": "interstitial O"}, "method": {"name": "r²SCAN supercell at one k-point, searched from several starting structures in PBEsol, relaxed in VASP, given its energies by single points in our DFT code, corrected for its size, and set against HSE06's band edges", "program": "VASP 6.6.1 for the supercells' structures, with our DFT code for their energies, our DFT code for the band edges and the permittivity, and pydefect 0.10.1 for the correction", "known_error": "This sort of defect wasn't checked systematically, but donors' levels deeper than 0.1 eV were 0.4 eV from measured ones on average, and anion vacancies' 0.6 eV; formation energies were 0.5 eV off for Schottky and Frenkel pairs, nearly all in halides, and a like calculation of neutral oxygen vacancies was 0.8 eV off. All those tests but the oxygen vacancies' had VASP's energies for the supercells, and not our DFT code's. The cells weren't relaxed again in our DFT code, which would usually change the energies only slightly."}, "notes": ["Each charge's spin was chosen in PBEsol, at a k-point that splits degenerate levels, so a higher one may be the true one. Only its likeliest places were calculated, so a lower one may have been missed. Only the nearest neighbours are listed, so longer bonds may be left out. In such a compound of Bi, HSE06's gap may be too wide as well as too narrow, and the levels' depths err with it. The edges' error also passes into the formation energies of charged states, and of those with a shallow or localised carrier.", "The remaining notes are on the crystal's structure and ground state.", "With spin–orbit coupling a gap in r²SCAN is usually too narrow, so it needn't be nearer the real one than the gap without."], "caution": "The crystal's structure or ground state is in some doubt; see the notes after the results.", "values": {"host_band_gap_eV": 3.52, "stable_charges": [2, 0, -2], "further_charges_may_be_stable": true, "transition_levels": [{"charges": "+2/0", "above_valence_band_eV": 1.14, "below_conduction_band_eV": 2.37}, {"charges": "0/-2", "above_valence_band_eV": 1.55, "below_conduction_band_eV": 1.97}], "formation_energy_with_fermi_level_at_valence_band_top_eV": {"+2": -0.02, "+1": 1.32, "0": 2.27, "-1": 3.88, "-2": 5.36}, "formation_energy_with_fermi_level_in_mid_gap_eV": 1.85, "growth_for_these_energies": {"favours_the_defect": "most", "chemical_potentials_from_elements_at_0_K_eV": {"O": -1.1}, "in_equilibrium_with": ["the phases into which the crystal would decompose, in its place", "O₂ gas at 1000 K and 1 bar"]}, "opposite_growth": {"chemical_potentials_from_elements_at_0_K_eV": {"O": -2.14}, "in_equilibrium_with": ["the phases into which the crystal would decompose, in its place", "elemental Bi", "solid Bi₂Sn₂O₇ from OQMD"], "adds_to_formation_energy_eV": 1.04}}, "structure": {"cell": {"a": 10.26}, "sites": [["Bi", "24f", 0.0153, 0.1767, 0.3198], ["Sn", "2a", 0, 0, 0], ["O", "8c", 0.1888, 0.1888, 0.1888], ["O", "8c", 0.3894, 0.3894, 0.3894], ["O", "24f", 0.0119, 0.3661, 0.7455]], "relaxed_in": "r²SCAN", "starting_structure": "a calculated one from the Materials Cloud three-dimensional crystals database, as copied in the data set Massive Atomic Diversity"}, "ground_state": {"method": "r²SCAN", "program": "our DFT code", "energy_above_hull_meV_per_atom": 16, "magnetic_order": "none"}, "notes_on_the_results": {"notes": ["Charges from +2 to −2 were calculated, in a supercell of 66 atoms whose images lie 10.3 Å apart. There, at one mean-value k-point, away from Γ, VASP relaxed 14 defect structures with PBEsol, and then, with r²SCAN, the best at each charge that the defect held. A relaxation stops, often at its first step in the second functional, once it is predicted to gain under 4 meV more in the first or 8 meV in the second, and that gain is counted. One that runs out of steps may have up to 50 meV left. The size correction (after Kumagai and Oba) uses a static permittivity of 39.", "Aligned by the mean electrostatic potential, HSE06's valence-band top lies 0.50 eV below r²SCAN's, and its conduction-band bottom 0.20 eV above r²SCAN's, whose gap is 2.82 eV with the supercell's settings. These values leave out spin–orbit coupling, which narrows the ground state's gap by 0.28 eV. Unless it is said below, a deep level stays put while those edges move, so its depth changes by that edge's shift.", "The formation energies and levels are from single points in our DFT code with r²SCAN, at the same k-point, on the structures that VASP relaxed: the perfect cell's and the defect's at charges of +2, +1, 0, −1 and −2, and also as the trapped hole distorts it. The elements' energies are our DFT code's too, as the chemical potentials are. The structures, the spins, the orbitals that decide which states count and the relaxation that follows a capture are VASP's. So are r²SCAN's own gap and band edges above.", "The level (+2/0) takes more than one electron at once (negative U), and there the charge +1 lies 0.20 eV higher. The level (0/−2) takes more than one electron at once, but there the charge −1 lies 0.07 eV higher, so near that a negative U isn't shown.", "At a charge of −2, it has 4 Bi at 2.41 Å and 4 O at 2.92 Å. At a charge of 0, it has 1 O at 1.46 Å. At a charge of +2, it has 2 Bi at 2.08 Å.", "These energies put the crystal 16 meV per atom above its competing phases of other formulas, which is within the functional's error, so it is taken as level with them, which narrows the chemical potentials' range or fixes them. From its element at 0 K, whatever else that would form, it costs 1.10 eV less.", "At a charge of 0 the defect can capture an electron from the conduction-band bottom, which frees 1.90 eV. Its luminescence isn't settled, since with the atoms held the charge of −1 didn't stay on the defect, so these numbers are only for information. The atoms then rearrange, by 20.2 amu^½ Å in mass-weighted distance, and give 2.17 eV to phonons, which is more than that, so it gives off no light. Of that relaxation, 0.15 eV is the correction for the cell's size, mostly for the ions' polarisation beyond it. The motion and its forces are only those within the cell. An atom moves by 1.5 Å or more, so that distance is too long if a like site lies nearer. By the forces that set off that motion, the phonons' mean energy is 7 meV, and so the Huang–Rhys factor is 333. The two states' parabolas cross 0.01 eV up, which is the classical barrier to capture without light. Any error in HSE06's gap passes into these energies. This capture is at the level (0/−1), 1.62 eV above the valence-band top and 1.90 eV below the conduction-band bottom. That isn't among the levels above, since the state at a charge of −1 misses being stable by 0.07 eV where it comes nearest. In that state, with one unpaired electron and 57% of the atoms' spin on one O, it has 4 Bi at 2.49 Å and 8 O at 2.91 to 2.99 Å.", "O₂ is taken as no richer than at 1000 K and 1 bar, and all else is at 0 K. With the Fermi level less than 0.01 eV above the valence-band top, or less than 0.83 eV below the conduction-band bottom, its energy is below zero, so it would form until it had pushed the Fermi level back.", "The remaining notes are on the crystal's structure and ground state.", "The ground state's band edges weren't searched for again with spin–orbit coupling, so its gap with that may be too wide.", "Without spin–orbit coupling, a wide gap in r²SCAN of an oxide of Bi is typically within about 10% of the measured edge of absorption."]}, "run_times": {"this_property": ["Our DFT code, r²SCAN single point (33 atoms, 5×5×5 k-mesh): 16 s on 16 vCPUs (AMD EPYC).", "Our DFT code, r²SCAN single point, 7 runs (1 k-point): from 25 s (66 atoms) to 2.4 min (67 atoms, spin-polarised, charged cell) on 4 vCPUs (Intel Xeon), summing to 9.3 min.", "Our DFT code, HSE06 single point with band energies (33 atoms, 3×3×3 k-mesh, bands at 1 k-point): 96 s on 16 vCPUs (AMD EPYC).", "Our DFT code, r²SCAN single point with band energies, 2 runs (33 atoms, 32 k-points): 24 s (bands at 4 k-points) and 75 s (bands at 12 k-points) on 4 vCPUs.", "Our DFT code, r²SCAN DFPT Γ-point phonons, permittivity and Born charges with their ground state (33 atoms, 3×3×3 k-mesh, further k-points of its own for the field's response): 2.4 min on 16 vCPUs (AMD EPYC).", "pydefect, finite-size charge corrections, 26 runs: 2 to 4 s each on 4 vCPUs, summing to 69 s.", "Its runs, timed or not, include those on the perfect crystal, and any on an element, but not those behind its hull of competing phases."]}}